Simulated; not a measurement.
{"material": "amorphous Sn₅₈Ga₃₃Ge₉ oxide", "family": "amorphous oxide semiconductors", "design": {"base": "Sn", "second": "Ge", "second_percent": 9, "third": "Ga", "third_percent": 33, "fourth": null, "fourth_percent": 0}, "nominal_atomic_percent": {"Ga": 11.64, "Ge": 3.17, "O": 64.73, "Sn": 20.46}, "method": "The learned potential PET-MAD-S 1.6 cooled 6 melts of about 102 atoms (starting temperature 3300 to 3600 K) at 72 to 79 K/ps, with its pressure corrected to DFT's, to 45% of their starting temperature, and then to 300 K in a few ps. r²SCAN+rVV10 then relaxed each glass's atoms and volume at 0 K. Springs kept the hot anions from pairing. So fast a quench leaves more disorder than a real glass has, and the composition may really crystallise or unmix. VASP then calculated the cells in r²SCAN+rVV10 at one k-point, without spin. A cell counts as relaxed if no force is over 0.15 eV/Å. A learned potential proposes how the ions follow a strain or a field, and directions in which it slides are pinned. That can leave one cell's modulus a fifth too high. The moduli are Voigt's averages, an upper bound. Neighbours are counted within 1.32 times the cation's usual distance to its three nearest anions, and their means are over the cations. The mean bond length averages each kind of bond's median. The formation energy is from the elements' crystals and molecules, whose runs had their own cutoff and k-meshes, with no correction. The electrons' responses are plain r²SCAN's. ε∞ is from our DFT code, by perturbation theory on a 3×3×3 mesh, with the cells as VASP had relaxed them. The ions' part of κ is VASP's, with Born charges from a finite field at one k-point. The spectrum is VASP's, of independent electrons on a 3×3×3 mesh, with the empty bands raised by HSE06's shift. Tauc's line is fitted where α is 30,000 to 200,000 per cm, and no gap is given where it ends well below the cells' lowest transitions. The index is at 633 nm, from our DFT code's ε∞, with that spectrum's dispersion.", "check_against_measurements": {"summary": "Against measurements on dense films and bulk glasses of oxides and oxynitrides, this method's mean error, and its root-mean-square error in a change, were: density 1% low and 5% (45 cases); Young's modulus 18% low and 21% (29 cases); index 1% high and 3% (34 cases); dielectric constant κ 3% low and 37% (76 cases); Tauc gap 13% low and 23% (31 cases, and 1 with no value). Over amorphous materials of all sorts, they were 1% high and 2% for 50 bond lengths, and 1% high and 13% for 53 coordination numbers. No formation energy or thermal conductivity was compared. Those cases had ε∞ from VASP's finite field at one k-point, so the index and κ with our DFT code's ε∞ haven't been compared with measurements.", "properties": {"density": {"bar": "met", "least_change_taken_as_resolved": "12%"}, "Young's modulus": {"bar": "missed, with an error in a change of 21% (23% among films), against a bar of 11% and 64% for predicting no change", "least_change_taken_as_resolved": "26%"}, "refractive index": {"bar": "missed, with an error in a change of 4.1% among films, against a bar of 3.5% and 19% for predicting no change", "least_change_taken_as_resolved": "7%"}, "dielectric constant κ": {"bar": "missed, with an error in a change of 37% (45% among films), against a bar of 15% and 90% for predicting no change", "least_change_taken_as_resolved": "57%"}, "mean bond length": {"bar": "missed, with an error in a change of 2.7% among films, against a bar of 2% and 22% for predicting no change", "least_change_taken_as_resolved": "4%"}, "mean coordination number": {"bar": "missed, with an error in a change of 13% (15% among films), against a bar of 10% and 69% for predicting no change", "least_change_taken_as_resolved": "17%"}}}, "density_g_per_cm3": {"mean": 6.004, "standard_error": 0.054, "cells": 6}, "youngs_modulus_gpa": {"mean": 121.245, "standard_error": 5.784, "cells": 6}, "refractive_index": {"mean": 2.051, "standard_error": 0.015, "cells": 4}, "static_dielectric_constant": {"mean": 13.382, "standard_error": 0.291, "cells": 4}, "mean_coordination": {"mean": 5.403, "standard_error": 0.025, "cells": 6}, "mean_bond_length_angstrom": {"mean": 2.002, "standard_error": 0.002, "cells": 6}, "formation_energy_ev_per_atom": {"mean": -1.802, "standard_error": 0.005, "cells": 6}, "reuss_lower_bound_on_youngs_modulus_gpa": 113.252, "neighbours": {"Ga": {"O": {"number": 4.833, "median_distance_angstrom": 1.911}}, "Ge": {"O": {"number": 4.632, "median_distance_angstrom": 1.796}}, "O": {"Ga": {"number": 0.879, "median_distance_angstrom": 1.911}, "Ge": {"number": 0.222, "median_distance_angstrom": 1.796}, "Sn": {"number": 1.846, "median_distance_angstrom": 2.07}}, "Sn": {"O": {"number": 5.848, "median_distance_angstrom": 2.07}}}, "notes_on_the_results": {"remarks": ["HSE06's highest filled and lowest empty levels at Γ, which may be a defect's, lie 2.40, 2.53, 2.34, 2.77 eV apart in the cells. It puts the six levels on each side of the gap 1.14 eV further apart, on average, than r²SCAN does.", "No Tauc gap is given, since the fitted line ends below the cells' lowest transitions.", "The cells' own indices are 2.063, 2.070, 2.064, 2.007, and those cells' mean density is 6.043 g/cm³."]}, "run_times": ["r²SCAN response to a field in our DFT code, 4 runs (102 atoms): 28 to 37 s each on one H100."]}